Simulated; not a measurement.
{"formula": "Ba5Ru2O10", "space_group": "P6_3/mmc", "property": "core-level binding energy in X-ray photoemission", "of": {"line": "O 1s"}, "method": {"name": "HSE06 without the valence electrons' spin–orbit coupling, with a core electron taken out of one atom in a supercell of 136 atoms, and the valence electrons relaxed (ΔSCF)", "program": "dft", "known_error": "In our tests without moments, this calculation in HSE06 missed 25 measured lines of B to Ti by 0.45 eV on average, mostly on the low side."}, "notes": ["The spins were started in the crystal's antiferromagnetic order.", "Counted from the valence band's top, an energy tells as much of that top as of the atom's charge, and a spectrum that is counted from the Fermi level would lie higher.", "The sites of O are numbered as the structure lists them, and a value without a site is the mean over its atoms.", "The energies are the calculation's own, with no measured line to set their scale. In the supercell, the DFT code's search for a lower state of the electrons was off. Satellites, vibrations and surfaces are left out.", "The remaining notes are on the crystal's structure and ground state.", "A real form can lie above another if it is made at high pressure or temperature. DFT can also misrank two forms, as r²SCAN puts rutile above anatase, and hcp Co above bcc.", "r²SCAN can choose the wrong magnetic order, or give one to a crystal that really has none."], "caution": "The crystal's structure or ground state is in some doubt; see the notes after the results.", "values": {"binding_energy_from_the_valence_band_top_eV": 526.82, "binding_energy_from_the_valence_band_top_by_site_eV": {"O1": 525.07, "O2": 527.21, "O3": 526.92}, "counted_from": "the valence band's top"}, "structure": {"cell": {"a": 5.969, "c": 17.891}, "sites": [["Ba", "2c", "1/3", "2/3", 0.25], ["Ba", "4e", 0, 0, 0.1355], ["Ba", "4f", "1/3", "2/3", 0.0155], ["Ru", "4f", "1/3", "2/3", 0.6733], ["O", "2a", 0, 0, 0], ["O", "6h", 0.813, 0.626, 0.25], ["O", "12k", 0.4878, 0.9756, 0.6165]], "relaxed_in": "r²SCAN", "starting_structure": "a measured one from the Crystallography Open Database"}, "ground_state": {"method": "r²SCAN", "program": "dft", "energy_above_hull_meV_per_atom": 9, "magnetic_order": "antiferromagnetic"}, "notes_on_the_results": {"notes": ["The same calculation in plain r²SCAN gives a mean of 528.20 eV. Part of that difference is the core's own, and alike in all of the element's crystals.", "The hole leaves the supercell charged. The DFT code adds 0.26 eV for its periodic images, with the electrons' permittivity of 5.2 to 6.5 that it gives in PBEsol+U.", "The remaining notes are on the crystal's structure and ground state.", "The crystal lies 9 meV per atom above another structure of this formula, one built by analogy with a form of Ba₅Nb₂O₁₀, in space group C222_1.", "Without a U, the gap in r²SCAN of a compound with moments on an open d shell can be several times too narrow.", "The ground state leaves out spin–orbit coupling, which is strong on Ru, and can change or remove the moments, and with them the order and any gap."]}, "run_times": {"this_property": ["HSE06 single point (68 atoms, 8 k-points, spin-polarised): 2.6 min on 16 vCPUs (AMD EPYC).", "PBEsol+U DFPT permittivity and Born charges with their ground state (68 atoms, 24 k-points, 64-point k-mesh for the field's response in a reduced basis, spin-polarised): 53 min on 32 vCPUs (Intel Xeon).", "pydefect, image-charge correction: 1 s on 4 vCPUs (Intel Xeon).", "HSE06 ΔSCF core-level binding energy from a ground state and a core-hole run, 3 runs (136 atoms, 4 k-points, spin-polarised): 2.8 to 3.8 h each on 32 vCPUs (Intel Xeon), summing to 10 h.", "r²SCAN single point (68 atoms, 8 k-points, spin-polarised): 23 s on 16 vCPUs (AMD EPYC).", "r²SCAN ΔSCF core-level binding energy from a ground state and a core-hole run, 3 runs (136 atoms, 4 k-points, spin-polarised): 5.3 to 6.7 min each on 16 vCPUs (AMD EPYC), summing to 18 min.", "Together these used 355 vCPU-hours."]}}